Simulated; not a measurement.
{"formula": "LaY2Rh", "space_group": "Pnma", "property": "magnetic moments under pressure", "method": {"name": "r²SCAN, from cells of slightly less and more volume with the shape and atoms relaxed, at 0 K", "program": "dft", "known_error": "In our tests of r²SCAN on three strongly magnetic metals, the net moment's fall with pressure was within 12% of the measured one in two of them, but three times too small in YFe₂, and in 29 crystals whose d ln m/d ln V was 1 or more, another meta-GGA found no magnetic order in half, and typically differed by a factor of two in the rest."}, "caution": "The crystal's structure or ground state is in some doubt; see the notes after the results.", "structure": {"cell": {"a": 7.213, "b": 9.745, "c": 6.555}, "sites": [["La", "4c", 0.0495, 0.25, 0.1349], ["Y", "8d", 0.1679, 0.067, 0.6725], ["Rh", "4c", 0.3736, 0.25, 0.9438]], "relaxed_in": "r²SCAN", "starting_structure": "a calculated one from the Alexandria database"}, "values": {"log_moment_slope_with_log_volume": 1.53, "hydrostatic_bulk_modulus_GPa": 50.7}, "ground_state": {"method": "r²SCAN", "program": "dft", "energy_above_hull_meV_per_atom": 0, "magnetic_order": "ferromagnetic"}, "notes_on_the_results": {"notes": ["With 2% less and more volume (steps of 0.02 in ln V), and the shape and atoms relaxed, in the same magnetic order, the pressure changes by +1.06 and −0.97 GPa, which is a bulk modulus of 50.7 GPa. Each 1% of volume changes a by 0.23%, b by 0.47% and c by 0.30%.", "The integral of the spin density's size, which is 0.25 μB per atom, changes by −3.31% when squeezed and by +2.80% when stretched, so d ln m/d ln V is 1.53. The net moment changes by −0.006 and +0.002 μB per formula unit.", "The remaining notes are on the crystal's structure and ground state.", "DFT often gives a metal weak moments that the real one lacks, so this one's may not be real."]}, "run_times": {"this_property": ["r²SCAN relaxation in a fixed cell, 6 runs (16 atoms, 200 k-points, spin-polarised): from 1.8 min (1 step) to 6.3 min (5 steps) on 16 vCPUs (Intel Xeon), summing to 25 min."]}}